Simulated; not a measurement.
{"material": "amorphous SnSrO₃ on GaN", "family": "amorphous insulators on GaN and silicon carbide", "design": {"channel": "GaN", "host": "Sr", "guest": "Sn", "share": 0.5, "nitrogen": 0}, "what": "band alignment of amorphous SnSrO₃ on GaN(0001)", "method": "The line-up is the mean of 10 stacks in r²SCAN, and the insulator's edges are the median of 6 vibrating cells in dielectric-dependent PBE0. All were quenched with the learned potential PET-MAD. The channel's edges are HSE06's, with spin–orbit coupling. The code is our DFT code, but for the channel's lattice and spin–orbit shift and the permittivity, which are VASP's. The interfaces are abrupt, with no interlayer. A stack has a gap if r²SCAN gives it over 0.3 eV at its one k-point. The others are averaged in, and the barriers are unsound if they are the majority. The optical permittivity is from r²SCAN in VASP.", "check_against_measurements": {"summary": "Barriers for holes were compared with 18 photoemission values from three groups, mostly of simple oxides on GaN. A change of insulator within one group's values was 0.63 eV off, against 1.03 eV for predicting no change, but among the metal oxides alone it was hardly better than predicting no change. Barriers for electrons failed the same check (1.6 eV off, no better than no change), and oxynitrides, the interface's own dipole and the other properties are unchecked.", "properties": {"barrier for holes": {"bar": "missed, with an error in a change of 0.63 eV, where 0.5 was allowed and predicting no change gives 1.03", "least_change_taken_as_resolved": "0.65 eV"}}, "failed": {"barrier for electrons": "an error in a change of 1.63 eV, against a bar of 0.50 and 1.60 for predicting no change"}}, "known_limit": "Against 12 measured cases on GaN and SiC, ten of this method's conduction edges were within about 0.8 eV, as often high as low. MgO's was about 3 eV too low, and that of an oxide of Al and Ti 1.5 eV too high. So a change in the barrier for electrons between insulators was no better than predicting none.", "caveats": ["By our own rule, a cell is partly crystallised if its cations' strongest Bragg peak is over half a perfect crystal's. Glassy ones have 0.15 to 0.4 of it, and some lie between.", "The hybrid's gaps of these glasses can miss those of real films by about 2 eV either way. Silica's is 9.9 eV against a measured 8.9 (Afanas'ev and Stesmans, 2000), and MgO's barriers on GaN are 2.3 eV for holes and 0.1 for electrons, against a measured 1.2 and 2.8 (Supardan and colleagues, 2019)."], "percent_of_stacks_with_a_gap": 100.0, "channel_gap_ev": 3.154, "values": {"electron_barrier_ev": 0.093, "hole_barrier_ev": 1.005, "insulator_gap_ev": 4.253, "density_g_cm3": 5.142, "optical_permittivity": 3.417}, "standard_errors_of_sampling": {"electron_barrier_ev": 0.149, "hole_barrier_ev": 0.16, "insulator_gap_ev": 0.135, "density_g_cm3": 0.048, "optical_permittivity": 0.05}, "partly_crystallised_but_counted_with_the_rest": {"stacks": "0 of 10", "cells_of_the_glass": "0 of 6"}, "definitions": "The barrier for holes is the channel's valence edge less the insulator's, and that for electrons is the insulator's conduction edge less the channel's. By our own rule, the glass's valence edge passes over one filled level for every 20 anions, which in oxides usually puts it 0.2 to 0.7 eV under the highest, and with nitrogen can put it further. Its conduction edge passes over up to as many empty levels that are spread over fewer than ten atoms.", "run_times": ["r²SCAN and HSE06 on the channel's crystal in our DFT code (4 atoms): 11 s on 16 vCPUs (Intel Xeon).", "melt, quench and vibrations of the glass with PET-MAD, 6 runs (105 atoms): 1,059 to 1,743 s each on 4 vCPUs (AMD EPYC, Intel Xeon).", "r²SCAN relaxation of the glass in our DFT code, 6 runs (105 atoms): 160 to 940 s each on 16 vCPUs (AMD EPYC, Intel Xeon).", "levels of the glass in our DFT code, once with HSE06 and twice with dielectric-dependent PBE0, 6 runs (105 atoms): 333 to 503 s each on 16 vCPUs (AMD EPYC).", "melt and quench of the insulator on the channel with PET-MAD, 10 runs (287 atoms): 869 to 1,868 s each on 16 vCPUs (AMD EPYC, Intel Xeon).", "r²SCAN relaxation of the stack in our DFT code, 10 runs (377 atoms): 442 to 875 s each on 16 vCPUs (AMD EPYC, Intel Xeon)."]}